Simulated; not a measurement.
{"formula": "Ba8Pd3Au", "space_group": "R-3m", "property": "magnetic ground state among collinear orders", "method": {"name": "r²SCAN+rVV10", "program": "dft", "known_error": "On metals with no moment on V to Ni or in an f shell in our tests, it told rightly whether a magnet has a net moment or is an antiferromagnet in 4 of 7, gave moments to 7 of 18 that have no magnetic order, and made weak magnets' moments several times too large. Its competing phases and elements may have used any of our builds. Put on one zero, their energies agreed within 0.13 meV per atom in nine of ten, but about one magnetic run in fifty ended in another state."}, "notes": ["The values with spin–orbit coupling rest on a further run, with no atom moved and the spins started along c. All the others leave it out.", "The polarisation is averaged over about 0.1 eV."], "caution": "Some of these results are doubtful; see the notes after them.", "values": {"magnetic_order": "ferromagnetic", "kind_of_order_is_decided_in_this_method": false, "net_moment_μB_per_formula_unit": 0.74, "magnetisation_T": 0.016, "spin_polarisation_at_fermi_level_percent": 29, "with_spin_orbit": {"net_spin_moment_μB_per_formula_unit": 0.6}, "without_it_on_the_same_k_points": {"net_spin_moment_μB_per_formula_unit": 0.48}, "list_of_orders": [{"order": "parallel spins", "energy_meV_per_magnetic_atom": 0}, {"order": "no moments", "energy_meV_per_magnetic_atom": 15.8}]}, "structure": {"cell": {"a": 9.25, "c": 21.79}, "sites": [["Ba", "6c", 0, 0, 0.2454], ["Ba", "18h", 0.1624, 0.8376, 0.0877], ["Pd", "9d", 0.5, 0, 0.5], ["Au", "3b", 0, 0, 0.5]], "relaxed_in": "r²SCAN+rVV10", "starting_structure": "a calculated one from the Alexandria database"}, "ground_state": {"method": "r²SCAN+rVV10", "program": "dft", "energy_above_hull_meV_per_atom": 3}, "notes_on_the_results": {"notes": ["By their coarse meshes of k-points, the list's energies can be several meV off.", "The magnetic order is undecided, since no order with opposed spins was tried. The values are for parallel spins. The moment lies between the atoms. DFT often gives a metal weak moments that the real one lacks, so this one's may not be real.", "This is the lowest state found from two collinear starts. The list's distances and energies, per Pd or Au atom, are from rougher runs with fewer k-points, on the structure relaxed from parallel spins. With the two compared states relaxed and with the full k-points, the best other state lies 11.9 meV per Pd or Au atom higher. Most of the moment lies outside the spheres of the atoms that count as magnetic, so these energies aren't couplings between those atoms' spins.", "Its states at the Fermi level have no value with spin–orbit coupling, since the ground state and the further runs with it and without it don't all have the same net moment, which may or may not be the coupling's doing."]}}